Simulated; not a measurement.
{"formula": "Cu3VSe2S2", "space_group": "Cmm2", "property": "Seebeck coefficient against doping and temperature", "of": {"carriers": "electrons"}, "method": {"name": "Boltzmann equation at a constant relaxation time, on HSE06's bands with spin–orbit coupling, as our own script fitted them to its levels and r²SCAN's", "program": "The DFT code and BoltzTraP2 26.3.1", "known_error": "In our only tests with gaps over 1 eV in r²SCAN, on three oxides and TiCoSb, whose gaps reach 2.2 eV, it fell short of all 14 measured coefficients, typically by a third."}, "notes": ["BoltzTraP2 interpolated the bands from 253 k-points that symmetry leaves distinct, and misses further points near the edges by about 1 meV.", "Each mass is that of one parabolic band with as many electrons and the same conductivity or Seebeck coefficient.", "The values without an axis are for grains of all orientations side by side.", "While one sign of carrier conducts, the coefficient depends on how the relaxation time changes with energy, and not on its length. The second set of values has scattering in proportion to the density of states, which in doped crystals missed measurements by more, nearly always falling short, and sometimes had the wrong sign.", "Doping only moves the Fermi level in the static crystal's bands, which is crude at 10²¹ per cm³. Phonon drag and polarons are left out, and whether the crystal can be so doped or so heated isn't calculated.", "The remaining notes are on the crystal's structure and ground state.", "r²SCAN puts Cu's and Ag's filled d levels too high, so such a compound's gap is typically 0.6 to 1.1 eV too narrow, and can close."], "caution": "Some of these results are doubtful; see the notes after them.", "values": {"net_doping_per_cm3": [1e+18, 1e+19, 1e+20, 1e+21], "seebeck_coefficient_microvolt_per_K": {"300 K": [-675, -477, -285, -122], "600 K": [-773, -575, -378, -190], "900 K": [-824, -625, -428, -233]}, "seebeck_coefficient_with_scattering_by_density_of_states_microvolt_per_K": {"300 K": [-587, -390, -205, -63], "600 K": [-698, -500, -304, -122], "900 K": [-757, -560, -363, -172]}, "seebeck_coefficient_by_axis_microvolt_per_K": {"a": {"300 K": [-669, -472, -280, -119], "600 K": [-772, -573, -376, -190], "900 K": [-827, -628, -431, -238]}, "b": {"300 K": [-673, -476, -284, -123], "600 K": [-773, -574, -377, -189], "900 K": [-820, -622, -424, -229]}, "c": {"300 K": [-683, -485, -291, -125], "600 K": [-776, -578, -381, -191], "900 K": [-824, -626, -428, -233]}}, "conductivity_over_relaxation_time_1e18_per_ohm_m_s": {"300 K": [0.014, 0.14, 1.4, 12], "600 K": [0.011, 0.11, 1.0, 9.5], "900 K": [0.0079, 0.079, 0.79, 7.3]}, "conductivity_over_relaxation_time_by_axis_1e18_per_ohm_m_s": {"a": {"300 K": [0.015, 0.15, 1.4, 13], "600 K": [0.011, 0.11, 1.1, 9.8], "900 K": [0.0083, 0.083, 0.82, 7.6]}, "b": {"300 K": [0.014, 0.14, 1.3, 12], "600 K": [0.011, 0.1, 1.0, 9.5], "900 K": [0.0078, 0.078, 0.77, 7.2]}, "c": {"300 K": [0.013, 0.13, 1.3, 12], "600 K": [0.01, 0.1, 1.0, 9.3], "900 K": [0.0077, 0.077, 0.77, 7.2]}}, "undoped_seebeck_coefficient_microvolt_per_K": {"900 K": 660}, "undoped_seebeck_coefficient_with_scattering_by_density_of_states_microvolt_per_K": {"900 K": 948}, "undoped_seebeck_coefficient_by_axis_microvolt_per_K": {"a": {"900 K": 648}, "b": {"900 K": 695}, "c": {"900 K": 635}}, "undoped_conductivity_over_relaxation_time_1e18_per_ohm_m_s": {"900 K": 0.00022}, "undoped_conductivity_over_relaxation_time_by_axis_1e18_per_ohm_m_s": {"a": {"900 K": 0.00023}, "b": {"900 K": 0.00023}, "c": {"900 K": 0.0002}}, "undoped_carriers_of_each_sign_per_cm3": {"900 K": 5600000000000000.0}, "fermi_level_above_the_conduction_band_bottom_eV": {"300 K": [-0.13, -0.07, -0.01, 0.08], "600 K": [-0.33, -0.21, -0.09, 0.04], "900 K": [-0.57, -0.39, -0.21, -0.02]}, "conductivity_mass_in_electron_masses": {"300 K": [2.1, 2.1, 2.1, 2.3], "600 K": [2.7, 2.7, 2.7, 3.0], "900 K": [3.6, 3.6, 3.6, 3.9]}, "seebeck_mass_in_electron_masses": {"300 K": [4.1, 4.1, 4.2, 4.6], "600 K": [4.4, 4.4, 4.4, 4.4], "900 K": [4.3, 4.3, 4.3, 4.3]}, "highest_power_factor_over_relaxation_time_1e10_W_per_m_K2_s": {"300 K": 18, "600 K": 34, "900 K": 40}, "doping_at_that_power_factor_per_cm3": {"300 K": 9e+20, "600 K": 1e+21, "900 K": 1e+21}, "seebeck_coefficient_at_that_power_factor_microvolt_per_K": {"300 K": -132, "600 K": -190, "900 K": -233}, "gap_of_these_bands_eV": 1.77}, "structure": {"cell": {"a": 7.615, "b": 7.886, "c": 5.475}, "sites": [["Cu", "2a", 0, 0, 0], ["Cu", "4c", 0.25, 0.25, 0.4821], ["V", "2a", 0, 0, 0.4928], ["Se", "4d", 0.2524, 0, 0.7372], ["S", "4e", 0, 0.2274, 0.258]], "relaxed_in": "r²SCAN", "starting_structure": "a calculated one from the Materials Project"}, "ground_state": {"method": "r²SCAN", "program": "dft", "energy_above_hull_meV_per_atom": 0, "magnetic_order": "none"}, "notes_on_the_results": {"notes": ["The bands are r²SCAN's, corrected by a fit to HSE06's own levels at 50 k-points. Near the edges the fit misses a point that is left out of it by about 18 meV, on average.", "The bands have a gap of 1.77 eV, against a gap of 1.02 eV in r²SCAN with spin–orbit coupling.", "Within 0.3 eV of their bottom, the conduction bands have minima at the zone-boundary point k = (0, 0, 0.5) (one valley), at the zone-boundary point k = (0.5, 0.5, 0) (2 valleys, 0.01 eV higher), at the zone-boundary point k = (0, 1, 0) (one valley, 0.15 eV higher), at Γ (one valley, 0.16 eV higher) and further off at other points. Here k is in the reciprocal axes of the conventional cell. Near the conduction band's bottom the fit misses one of HSE06's own levels by 68 meV, so a valley there may be only the fit's, and the electrons' masses and coefficients may be well off. Valleys with a barrier of under 15 meV between them count as one.", "The undoped values hang on the gap, and the coefficient above all on the assumption that electrons and holes have the same relaxation time. At 900 K they hold only for a perfect crystal, since a real one's defects can outnumber so few carriers. At 900 K the coefficient can be tens of μV/K off, since the sums count no state over 18 kT from the Fermi level. At 300 and 600 K the gap is too wide for the sums to give them.", "The highest power factor is sought among the dopings of 10¹⁷ to 10²¹ per cm³ that give the coefficient the carriers' own sign, and leave the Fermi level within 0.5 eV of the gap. At 600 and 900 K it is still rising at one of those limits."]}, "run_times": {"this_property": ["r²SCAN+SOC single point with band energies, 5 runs (8 atoms, 54 k-points): from 21 s (bands at 48 k-points) to 43 s (bands at 85 k-points) on 16 vCPUs (Intel Xeon), summing to 2.5 min.", "r²SCAN+SOC single point with band energies, 2 runs (8 atoms, 54 k-points): 27 s (bands at 3 k-points) and 47 s (bands at 8 k-points) on 4 vCPUs (Intel Xeon).", "Gaussian-process model of a hybrid's correction to the bands, 4 runs: 2 to 3 s each on 4 vCPUs, summing to 10 s.", "HSE06+SOC single point with band energies, 3 runs (8 atoms, 3×3×3 k-mesh, light settings): from 2.1 min (bands at 18 k-points) to 2.3 min (bands at 12 k-points) on 16 vCPUs (Intel Xeon), summing to 6.5 min.", "BoltzTraP2, band interpolation and Boltzmann transport (8 atoms, 16 bands, 253 irreducible k-points): 8 s on 4 vCPUs (Intel Xeon).", "BoltzTraP2, band interpolation and search for valleys (8 atoms, 16 bands, 253 irreducible k-points): 3 s on 4 vCPUs (Intel Xeon).", "Together these used 2.5 vCPU-hours."]}}